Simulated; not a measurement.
{"formula": "La4IrPtI2", "space_group": "P2/m", "property": "plasma frequency and Fermi velocity", "method": {"name": "r²SCAN+rVV10", "program": "The DFT code and BoltzTraP2 26.3.1", "known_error": "In our tests on 28 metals, its plasma frequencies missed the measured ones by 13% in the median and were mostly too high, most of all in the magnets Fe and FeSn, at 1.7 and 2.6 times the measured."}, "notes": ["BoltzTraP2 interpolated the bands from 1666 irreducible k-points. The sums over the Fermi surface are at 300 K, without spin–orbit coupling. The plasma frequency is Drude's, unscreened. All electrons are taken to have one mean free path λ, which isn't calculated. Correlations that make electrons heavier are left out."], "values": {"plasma_frequency_eV": 2.48, "rms_fermi_velocity_1e5_m_per_s": 3.55, "resistivity_times_mean_free_path_1e-16_ohm_m2": 29.8, "lowest_plasma_frequency_eV": 1.2, "highest_plasma_frequency_eV": 3.12, "resistivity_times_mean_free_path_along_best_axis_1e-16_ohm_m2": 18.8, "resistivity_times_mean_free_path_along_worst_axis_1e-16_ohm_m2": 103}, "structure": {"cell": {"a": 7.352, "b": 4.282, "c": 8.509, "beta": 106.61}, "sites": [["La", "2m", 0.2617, 0, 0.8123], ["La", "2n", 0.2255, 0.5, 0.1878], ["Ir", "1a", 0, 0, 0], ["Pt", "1e", 0.5, 0.5, 0], ["I", "1f", 0, 0.5, 0.5], ["I", "1g", 0.5, 0, 0.5]], "relaxed_in": "r²SCAN+rVV10", "starting_structure": "a calculated one from the Alexandria database"}, "ground_state": {"method": "r²SCAN+rVV10", "program": "dft", "energy_above_hull_meV_per_atom": 0, "magnetic_order": "none"}, "notes_on_the_results": {"notes": ["The plasma frequency is 3.12 eV along b, 2.69 along a and 1.20 normal to the ab plane, with a root mean square of 2.48. On their own k-mesh, these sums have 0.60 states per eV and atom at the Fermi level.", "The resistivity times λ is 18.8 × 10⁻¹⁶ Ω m² along b, 26.6 along a and 103 normal to the ab plane, with a harmonic mean of 29.8."]}, "run_times": {"this_property": ["r²SCAN+rVV10 single point with band energies, 8 runs (8 atoms, 168 k-points): from 10 s (bands at 231 k-points) to 44 s (bands at 833 k-points) on 16 vCPUs, summing to 3.6 min.", "BoltzTraP2, band interpolation and Boltzmann transport, 4 runs (8 atoms): from 3 s (5 bands, 84 irreducible k-points) to 15 s (6 bands, 1,666 irreducible k-points) on 4 vCPUs (AMD EPYC), summing to 24 s.", "Together these used 60 vCPU-minutes."]}}